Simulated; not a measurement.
{"formula": "BaAl4O7", "space_group": "C2/c", "property": "electronic permittivity and Born charges", "method": {"name": "HSE06 perturbation theory, with the ions held, on the structure from r²SCAN", "program": "dft", "known_error": "In our tests of HSE06 on 19 crystals without moments, the electronic permittivity was typically 2% from the measured one, and at worst 35% too low."}, "notes": ["The indices and the reflectance, at normal incidence, hold well below the gap and above the vibrations, and the polarisability is by Clausius and Mossotti's relation. A single permittivity is a mean over directions, and the single index and the reflectance follow from the mean electronic permittivity. The principal indices are listed lowest first, and the birefringence is their spread.", "Tensors have x along a and y in the plane of a and b, and a Born tensor is that of the atom at its site's listed position, with a row for each direction of the field. An element's sites are numbered in the structure's order.", "The structure's stability wasn't tested in HSE06.", "The remaining notes are on the crystal's structure and ground state.", "The gap in r²SCAN is typically 20 to 30% too narrow, by our tests."], "structure": {"cell": {"a": 13.201, "b": 9.247, "c": 5.614, "beta": 104.46}, "sites": [["Ba", "4e", 0, 0.1977, 0.25], ["Al", "8f", 0.1239, 0.4351, 0.7849], ["Al", "8f", 0.1736, 0.085, 0.7943], ["O", "4e", 0, 0.4934, 0.25], ["O", "8f", 0.1246, 0.0287, 0.0413], ["O", "8f", 0.1336, 0.2582, 0.6976], ["O", "8f", 0.1878, 0.4488, 0.1092]], "relaxed_in": "r²SCAN", "starting_structure": "a guess, made by putting other elements into another crystal's structure, and relaxing or resizing it with learned potentials"}, "values": {"electronic_permittivity": 2.64, "refractive_index": 1.63, "principal_refractive_indices": [1.608, 1.627, 1.642], "birefringence": 0.034, "reflectance_below_the_gap": 0.057, "electronic_polarisability_Å3_per_formula_unit": 14.0, "electronic_permittivity_tensor": [[2.6, 0, 0.04], [0, 2.65, 0], [0.04, 0, 2.68]], "born_charges_e": [{"site": "Ba", "mean": 2.59, "tensor": [[2.31, 0, 0.11], [0, 2.77, 0], [0.13, 0, 2.7]]}, {"site": "Al1", "mean": 2.63, "tensor": [[2.65, -0.02, 0.03], [-0.08, 2.56, 0.02], [0, -0.06, 2.69]]}, {"site": "Al2", "mean": 2.56, "tensor": [[2.52, -0.11, 0.06], [-0.09, 2.52, -0.09], [0.09, -0.06, 2.64]]}, {"site": "O1", "mean": -1.86, "tensor": [[-2.19, 0, -0.11], [0, -1.83, 0], [-0.08, 0, -1.56]]}, {"site": "O2", "mean": -1.87, "tensor": [[-1.76, 0, 0.22], [0.01, -1.72, 0.18], [0.2, 0.19, -2.13]]}, {"site": "O3", "mean": -1.85, "tensor": [[-1.37, 0.15, -0.2], [0.19, -2.43, -0.08], [-0.2, -0.05, -1.75]]}, {"site": "O4", "mean": -1.83, "tensor": [[-2.09, 0.27, -0.11], [0.25, -1.4, -0.22], [-0.11, -0.21, -2.01]]}]}, "ground_state": {"method": "r²SCAN", "program": "dft", "energy_above_hull_meV_per_atom": 17, "magnetic_order": "none"}, "run_times": {"this_property": ["HSE06 single point (24 atoms, 9 k-points): 13 s on 16 vCPUs (AMD EPYC).", "HSE06 DFPT permittivity and Born charges with their ground state (24 atoms, 9 k-points): 5.0 min on 16 vCPUs (AMD EPYC).", "Together these used 83 vCPU-minutes."]}}